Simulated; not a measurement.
{"formula": "CaTaO2N", "space_group": "Pmc2_1", "property": "infrared spectrum", "method": {"name": "r²SCAN, from the harmonic vibrations at Γ and the Born charges", "program": "dft", "known_error": "In our tests of r²SCAN on 200 measured infrared and Raman lines of 41 crystals, half of the frequencies were within 1.6% and nine in ten within 7%, soft ones worst, but no intensity was compared with a measurement."}, "notes": ["By symmetry, the optical modes are 13A2, seen in Raman spectra alone; and 16A1 + 12B1 + 16B2, seen in both Raman and infrared spectra.", "Only a few kinds of bond are examined in naming a mode's motion, so it may also stretch others.", "The lines are at their harmonic, transverse frequencies. Stability away from Γ wasn't calculated. Intensities are areas, averaged over directions and for a mole of the formula as it's written. A relative one has the largest as 100, and is null where symmetry forbids the line. Brackets give the direction of the field that is absorbed. Only the main shares of the kinetic energy are given.", "The values leave out spin–orbit coupling.", "The remaining notes are on the crystal's structure and ground state.", "The gap in r²SCAN is typically 20 to 30% too narrow, by our tests."], "caution": "The crystal's structure or ground state is in some doubt; see the notes after the results.", "values": {"infrared_active_lines": 44, "strongest_line_cm-1": 707, "its_intensity_km_per_mol": 1749, "total_intensity_km_per_mol": 10141, "highest_polar_longitudinal_frequency_cm-1": 1009, "lines": [{"frequency_cm-1": 82, "symmetry": "B1 (∥ a)", "relative_intensity": 0, "raman_active": true, "kinetic_energy": "Ta 96%"}, {"frequency_cm-1": 90, "symmetry": "A2", "relative_intensity": null, "raman_active": true, "kinetic_energy": "Ta 88%"}, {"frequency_cm-1": 102, "symmetry": "A2", "relative_intensity": null, "raman_active": true, "kinetic_energy": "Ta 97%"}, {"frequency_cm-1": 106, "symmetry": "A1 (∥ c)", "relative_intensity": 29, "raman_active": true, "kinetic_energy": "Ta 37%, Ca 36%, O 24%"}, {"frequency_cm-1": 121, "symmetry": "B2 (∥ b)", "relative_intensity": 2, "raman_active": true, "kinetic_energy": "Ta 41%, Ca 40%"}, {"frequency_cm-1": 134, "symmetry": "B1 (∥ a)", "relative_intensity": 29, "raman_active": true, "kinetic_energy": "O 68%, Ca 26%"}, {"frequency_cm-1": 137, "symmetry": "B2 (∥ b)", "relative_intensity": 12, "raman_active": true, "kinetic_energy": "O 46%, Ca 29%, Ta 18%"}, {"frequency_cm-1": 139, "symmetry": "A1 (∥ c)", "relative_intensity": 4, "raman_active": true, "kinetic_energy": "Ca 55%, O 29%"}, {"frequency_cm-1": 160, "symmetry": "A2", "relative_intensity": null, "raman_active": true, "kinetic_energy": "Ca 88%"}, {"frequency_cm-1": 163, "symmetry": "A1 (∥ c)", "relative_intensity": 4, "raman_active": true, "kinetic_energy": "Ca 47%, O 26%, Ta 24%"}, {"frequency_cm-1": 165, "symmetry": "B1 (∥ a)", "relative_intensity": 23, "raman_active": true, "kinetic_energy": "Ta 59%, O 18%"}, {"frequency_cm-1": 167, "symmetry": "B2 (∥ b)", "relative_intensity": 9, "raman_active": true, "kinetic_energy": "Ca 65%, O 21%"}, {"frequency_cm-1": 176, "symmetry": "A2", "relative_intensity": null, "raman_active": true, "kinetic_energy": "Ca 70%, O 26%"}, {"frequency_cm-1": 180, "symmetry": "A1 (∥ c)", "relative_intensity": 43, "raman_active": true, "kinetic_energy": "Ca 38%, O 23%, Ta 23%"}, {"frequency_cm-1": 200, "symmetry": "A1 (∥ c)", "relative_intensity": 5, "raman_active": true, "kinetic_energy": "Ta 74%"}, {"frequency_cm-1": 202, "symmetry": "B2 (∥ b)", "relative_intensity": 19, "raman_active": true, "kinetic_energy": "Ta 42%, O 30%, Ca 25%"}, {"frequency_cm-1": 210, "symmetry": "B2 (∥ b)", "relative_intensity": 0, "raman_active": true, "kinetic_energy": "Ca 83%"}, {"frequency_cm-1": 221, "symmetry": "A1 (∥ c)", "relative_intensity": 42, "raman_active": true, "kinetic_energy": "Ca 58%, O 37%"}, {"frequency_cm-1": 222, "symmetry": "B1 (∥ a)", "relative_intensity": 5, "raman_active": true, "kinetic_energy": "Ca 60%, O 27%"}, {"frequency_cm-1": 225, "symmetry": "B1 (∥ a)", "relative_intensity": 4, "raman_active": true, "kinetic_energy": "Ca 49%, N 31%"}, {"frequency_cm-1": 227, "symmetry": "A2", "relative_intensity": null, "raman_active": true, "kinetic_energy": "Ta 82%"}, {"frequency_cm-1": 234, "symmetry": "B2 (∥ b)", "relative_intensity": 18, "raman_active": true, "kinetic_energy": "Ca 68%, O 22%"}, {"frequency_cm-1": 237, "symmetry": "A1 (∥ c)", "relative_intensity": 0, "raman_active": true, "kinetic_energy": "Ca 54%, O 25%"}, {"frequency_cm-1": 244, "symmetry": "A2", "relative_intensity": null, "raman_active": true, "kinetic_energy": "O 50%, Ca 26%, N 21%"}, {"frequency_cm-1": 244, "symmetry": "B1 (∥ a)", "relative_intensity": 11, "raman_active": true, "kinetic_energy": "N 47%, Ta 30%"}, {"frequency_cm-1": 256, "symmetry": "B2 (∥ b)", "relative_intensity": 5, "raman_active": true, "kinetic_energy": "Ta 48%, Ca 28%, O 22%"}, {"frequency_cm-1": 280, "symmetry": "B2 (∥ b)", "relative_intensity": 26, "raman_active": true, "kinetic_energy": "O 38%, Ta 28%, Ca 20%"}, {"frequency_cm-1": 282, "symmetry": "A1 (∥ c)", "relative_intensity": 2, "raman_active": true, "kinetic_energy": "O 50%, Ca 38%"}, {"frequency_cm-1": 291, "symmetry": "A1 (∥ c)", "relative_intensity": 9, "raman_active": true, "kinetic_energy": "N 49%, O 29%, Ca 18%"}, {"frequency_cm-1": 295, "symmetry": "B1 (∥ a)", "relative_intensity": 25, "raman_active": true, "kinetic_energy": "O 44%, N 22%, Ta 19%"}, {"frequency_cm-1": 307, "symmetry": "A1 (∥ c)", "relative_intensity": 4, "raman_active": true, "kinetic_energy": "O 71%, Ca 19%"}, {"frequency_cm-1": 323, "symmetry": "B2 (∥ b)", "relative_intensity": 4, "raman_active": true, "kinetic_energy": "O 72%, N 18%"}, {"frequency_cm-1": 323, "symmetry": "A2", "relative_intensity": null, "raman_active": true, "kinetic_energy": "O 41%, N 38%"}, {"frequency_cm-1": 351, "symmetry": "A1 (∥ c)", "relative_intensity": 2, "raman_active": true, "kinetic_energy": "O 63%, N 15%"}, {"frequency_cm-1": 358, "symmetry": "B2 (∥ b)", "relative_intensity": 27, "raman_active": true, "kinetic_energy": "O 56%, N 24%, Ta 17%"}, {"frequency_cm-1": 362, "symmetry": "A2", "relative_intensity": null, "raman_active": true, "kinetic_energy": "N 59%, O 36%"}, {"frequency_cm-1": 382, "symmetry": "B2 (∥ b)", "relative_intensity": 9, "raman_active": true, "kinetic_energy": "O 77%"}, {"frequency_cm-1": 388, "symmetry": "B1 (∥ a)", "relative_intensity": 5, "raman_active": true, "kinetic_energy": "N 57%, O 32%"}, {"frequency_cm-1": 400, "symmetry": "B2 (∥ b)", "relative_intensity": 1, "raman_active": true, "kinetic_energy": "O 74%, N 16%"}, {"frequency_cm-1": 413, "symmetry": "A1 (∥ c)", "relative_intensity": 0, "raman_active": true, "kinetic_energy": "O 89%"}, {"frequency_cm-1": 460, "symmetry": "B2 (∥ b)", "relative_intensity": 0, "raman_active": true, "kinetic_energy": "O 68%, N 30%"}, {"frequency_cm-1": 461, "symmetry": "A2", "relative_intensity": null, "raman_active": true, "kinetic_energy": "O 78%, N 21%", "motion": "stretches Ta–O"}, {"frequency_cm-1": 469, "symmetry": "A1 (∥ c)", "relative_intensity": 3, "raman_active": true, "kinetic_energy": "O 80%"}, {"frequency_cm-1": 489, "symmetry": "A1 (∥ c)", "relative_intensity": 0, "raman_active": true, "kinetic_energy": "N 66%, O 31%"}, {"frequency_cm-1": 499, "symmetry": "B1 (∥ a)", "relative_intensity": 0, "raman_active": true, "kinetic_energy": "O 86%", "motion": "stretches Ta–O"}, {"frequency_cm-1": 501, "symmetry": "B2 (∥ b)", "relative_intensity": 10, "raman_active": true, "kinetic_energy": "O 73%, N 25%"}, {"frequency_cm-1": 516, "symmetry": "A2", "relative_intensity": null, "raman_active": true, "kinetic_energy": "O 73%, N 26%", "motion": "stretches Ta–O"}, {"frequency_cm-1": 524, "symmetry": "A1 (∥ c)", "relative_intensity": 10, "raman_active": true, "kinetic_energy": "O 87%", "motion": "stretches Ta–O"}, {"frequency_cm-1": 542, "symmetry": "A2", "relative_intensity": null, "raman_active": true, "kinetic_energy": "O 75%, N 25%", "motion": "stretches Ta–O"}, {"frequency_cm-1": 559, "symmetry": "B2 (∥ b)", "relative_intensity": 20, "raman_active": true, "kinetic_energy": "O 52%, N 48%", "motion": "stretches Ta–O"}, {"frequency_cm-1": 568, "symmetry": "B1 (∥ a)", "relative_intensity": 38, "raman_active": true, "kinetic_energy": "O 88%", "motion": "stretches Ta–O"}, {"frequency_cm-1": 627, "symmetry": "A2", "relative_intensity": null, "raman_active": true, "kinetic_energy": "O 81%, N 19%", "motion": "stretches Ta–O"}, {"frequency_cm-1": 685, "symmetry": "B1 (∥ a)", "relative_intensity": 0, "raman_active": true, "kinetic_energy": "N 92%", "motion": "stretches Ta–N"}, {"frequency_cm-1": 707, "symmetry": "A1 (∥ c)", "relative_intensity": 100, "raman_active": true, "kinetic_energy": "N 90%", "motion": "stretches Ta–N"}, {"frequency_cm-1": 802, "symmetry": "B1 (∥ a)", "relative_intensity": 2, "raman_active": true, "kinetic_energy": "O 96%", "motion": "stretches Ta–O"}, {"frequency_cm-1": 972, "symmetry": "B2 (∥ b)", "relative_intensity": 17, "raman_active": true, "kinetic_energy": "N 86%", "motion": "stretches Ta–N"}, {"frequency_cm-1": 972, "symmetry": "A2", "relative_intensity": null, "raman_active": true, "kinetic_energy": "N 74%, O 26%", "motion": "stretches Ta–N"}]}, "structure": {"cell": {"a": 7.788, "b": 5.559, "c": 5.667}, "sites": [["Ca", "2a", 0, 0.2352, 0], ["Ca", "2b", 0.5, 0.2565, 0.0825], ["Ta", "4c", 0.2543, 0.2645, 0.5469], ["O", "2a", 0, 0.329, 0.5475], ["O", "2b", 0.5, 0.1531, 0.5026], ["O", "4c", 0.2034, 0.0378, 0.2348], ["N", "4c", 0.2953, 0.4643, 0.8154]], "relaxed_in": "r²SCAN", "starting_structure": "a calculated one from the Materials Project"}, "ground_state": {"method": "r²SCAN", "program": "dft", "energy_above_hull_meV_per_atom": 1, "magnetic_order": "none"}, "notes_on_the_results": {"notes": ["The Born charges, as means over directions and each element's atoms, are 2.40 for Ca, 7.58 for Ta, −3.08 for O and −3.81 for N. A line's dipole needn't follow from the mean Born charges, since their principal values run from −5.46 to −1.65 for O and from −7.42 to −1.99 for N.", "The remaining notes are on the crystal's structure and ground state.", "Learned potentials relaxed some other structures of this formula and put them higher, and DFT didn't calculate them, so one may still be lower."]}, "run_times": {"this_property": ["r²SCAN DFPT Γ-point phonons, permittivity and Born charges with their ground state (20 atoms, 72 k-points, further k-points of its own for the field's response): 88 s on 16 vCPUs (Intel Xeon)."]}}